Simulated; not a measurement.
{"formula": "Pt2Cu3Au3", "space_group": "Immm", "property": "orbital make-up of the electronic states", "method": {"name": "r²SCAN, with Löwdin's projections of the states", "program": "our DFT code", "known_error": "In our tests on 61 crystals, our DFT code and VASP agreed within 0.05 eV on a centre and 1 point on a share nine times in ten, but another choice of orbitals often changes a share by 10 to 60% of itself, and typically moves a centre by 0.1 eV, or by 0.3 for an early metal's d and 0.7 for a metal's p."}, "notes": ["Our DFT code projects the states on free atoms' orbitals, made orthogonal by Löwdin's method, and our own script averages over energy, so counts and shares are approximate.", "A shell's centre is the mean energy of the middle 80% of its filled states, over all its element's atoms, and its marks are the means around their 10% and 90% points. Its count includes its share of the bonds, so a formally empty shell has one too.", "Energies are from the Fermi level, and states are counted down to −12 eV. A shell may have gaps between its marks, so its centre is a mean and needn't be a level. Weight in a distant band can pull a mark far out, and the centre too.", "Densities of states are of both spins, and are converged to about 5%, except beside narrow peaks and in dips. Those at the Fermi level are averaged over about 0.1 eV, so beside a steep edge they take in its tail.", "These states are calculated without spin–orbit coupling, which would split Au 5d and Pt 5d."], "caution": "Some of these results are doubtful; see the notes after them.", "structure": {"cell": {"a": 3.727, "b": 4.012, "c": 15.847}, "sites": [["Pt", "4i", 0, 0, 0.2528], ["Cu", "2a", 0, 0, 0], ["Cu", "4j", 0.5, 0, 0.3711], ["Au", "2c", 0.5, 0.5, 0], ["Au", "4j", 0.5, 0, 0.1214]], "relaxed_in": "r²SCAN", "starting_structure": "a calculated one from the Alexandria database"}, "values": {"filled_shells": {"Pt 5d": {"electrons_per_atom": 9.1, "centre_eV": -2.89, "lower_mark_eV": -5.8, "upper_mark_eV": -0.7}, "Cu 3d": {"electrons_per_atom": 9.8, "centre_eV": -2.38, "lower_mark_eV": -4.1, "upper_mark_eV": -1.3}, "Au 5d": {"electrons_per_atom": 9.7, "centre_eV": -4.67, "lower_mark_eV": -6.4, "upper_mark_eV": -2.0}}, "states_at_the_fermi_level_per_eV_per_atom": 0.41, "mean_states_per_eV_per_atom_in_ranges_from_the_fermi_level": {"−1.5 to 0 eV": 1.0, "−0.3 to 0 eV": 0.45, "0 to 0.3 eV": 0.35, "0 to 1.5 eV": 0.28}, "shares_at_the_fermi_level_percent": {"Pt 5d": 31, "Cu 3d": 14, "Au 5d": 13, "the rest": 43}, "states_at_the_fermi_level_per_eV_per_atom_of_its_element": {"Pt 5d": 0.51, "Cu 3d": 0.15, "Au 5d": 0.14}}, "ground_state": {"method": "r²SCAN", "program": "our DFT code", "energy_above_hull_meV_per_atom": 56, "magnetic_order": "none"}, "notes_on_the_results": {"notes": ["Within 1.5 eV of the Fermi level the density of states, per eV and atom and averaged over about 0.1 eV, is highest (1.66) at the lower end of that range. Within 1.5 eV of the Fermi level it is lowest (0.21) at +1.40 eV.", "The rest of the states lies in shells that aren't named, such as most elements' outer s, or in no orbital, as between the atoms. At the Fermi level it is so large that the named shells are a poor description. Most metals' empty p shells aren't projected on, so their neighbours' counts and shares take in part of that weight."]}, "run_times": {"this_property": ["Our DFT code, r²SCAN single point with density of states (8 atoms, 10×10×10 k-mesh, 18×18×18 k-mesh for the density of states): 40 s on 16 vCPUs (AMD EPYC)."]}}